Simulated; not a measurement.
{"material": "amorphous Nd₀.₈B₀.₂O₁.₂₉N₀.₁₄ on Ge", "family": "amorphous insulators on silicon, germanium and other cubic channels", "design": {"channel": "Ge", "host": "Nd", "guest": "B", "share": 0.2, "nitrogen": 0.1}, "what": "one periodic stack of amorphous Nd₀.₈B₀.₂O₁.₂₉N₀.₁₄ and Ge(001), with two interfaces", "formula": "Nd40B10Ge88N8O79", "method": "A stack is periodic, with two abrupt interfaces on Ge(001), and has no native oxide, interlayer, hydrogen or fixed charge. The insulator has just enough extra anions to take the electrons of the faces' cut bonds. The insulator was melted and quenched between the faces by the learned potential PET-MAD, with every mass set to 25 u, under restraints that keep the channel whole, its back bonds free of anions, the anions apart and the film unpolarised. Then r²SCAN relaxed it for up to about eight steps at one k-point, with the channel's inner planes held, and lined up the two sides by the potentials at their atoms. The insulator's edges are medians over 6 cells of the glass alone, which PET-MAD quenched and r²SCAN relaxed. They are from PBE0 with 1/ε∞ of exact exchange, in one snapshot of PET-MAD's zero-point and 300 K vibrations. The channel's edges are HSE06's at r²SCAN's lattice, with the valence edge raised as spin–orbit coupling raises r²SCAN's. The code is our DFT code, but for the channel's lattice and spin–orbit shift and the glass's ε∞, which are VASP's.", "check_against_measurements": {"summary": "This method failed its check, against internal photoemission from one group on 12 channels and photoemission from seven groups on silicon. Between channels, a change in the insulator's conduction edge over the channel's valence edge was 0.68 eV off (root mean square), where 0.5 was allowed and predicting no change gives 0.70. A change of insulator was 0.69 eV off for electrons, against 0.64, and 0.87 for holes, against 0.92. Without silica, both were about twice as far off as predicting no change. Against internal photoemission, the conduction edges of insulators other than silica lay 0.5 eV too low on silicon, on average, and 0.5 eV too high on germanium. Barriers for holes were 0.7 eV too high on average, and Al₂O₃'s and HfO₂'s on silicon 0.9 to 2.3 eV too high. Nine of the alloy channels weren't compared, SiGe among them. The channel's gap, which the barrier for electrons subtracts, is unchecked, as are the density, the permittivity and the bonds.", "properties": {}}, "known_limit": "Where our DFT code holds a lanthanide's 4f shell in the core, it uses pslibrary's PAW files with an added f projector. That projector was set by agreement with VASP, so a repeat in VASP isn't wholly independent.", "caveats": ["The potential feels no long-range field, and it sets where the ions near the interface end up, and so the interface's dipole. Melting eight pairs again in r²SCAN moved their mean barriers by up to 0.7 eV, and the standard errors leave that out.", "A stack has a gap if r²SCAN gives it over 0.3 eV at its one k-point. The others are averaged in, and the mean is unsound if they are the majority.", "The learned potential treated Nd as La. DFT has Nd with its 4f shell in the core, so the edges leave out any 4f levels.", "By our own rule, a cell is partly crystallised if its cations' strongest Bragg peak is over half a perfect crystal's. Glassy ones have 0.15 to 0.4 of it, and some lie between.", "The hybrid's gaps of these glasses can miss those of real films by about 2 eV either way. Silica's is 9.9 eV against a measured 8.9 (Afanas'ev and Stesmans, 2000)."], "this_stack": {"electron_barrier_ev": null, "hole_barrier_ev": null, "r2scan_gap_at_one_k_point_ev": 0.144}, "mean_of_all_stacks": {"electron_barrier_ev": null, "hole_barrier_ev": null, "percent_with_a_gap": 40.0}, "partly_crystallised": false, "strongest_bragg_peak_of_the_cations": 0.156, "mean_atom_of_the_channel_faces": {"bonds_to_insulator_anions": 1.75, "bonds_to_insulator_cations": 0.0, "bonds_along_the_face": 0.125, "share_with_under_four_bonds": 0.125}, "largest_force_left_ev_angstrom": 0.497, "quench_ps": 13.8, "structure_from_learned_potential": {"lattice_angstrom": [[11.361, 0.0, 0.0], [0.0, 11.361, 0.0], [0.0, 0.0, 34.139]], "sites_fractional": [["Ge", 0.9714, 0.9782, 0.4116], ["Ge", 0.2789, 0.2539, 0.4189], ["Ge", 0.9438, 0.4512, 0.4137], ["Ge", 0.2865, 0.7609, 0.4187], ["Ge", 0.5051, 0.9806, 0.4074], ["Ge", 0.7831, 0.2928, 0.4111], ["Ge", 0.4876, 0.4753, 0.4247], ["Ge", 0.7801, 0.7652, 0.4144], ["Ge", 0.1232, 0.3681, 0.3803], ["Ge", 0.3815, 0.1239, 0.3721], ["Ge", 0.1317, 0.8703, 0.3784], ["Ge", 0.3832, 0.6102, 0.3768], ["Ge", 0.6192, 0.3825, 0.3751], ["Ge", 0.87, 0.127, 0.3716], ["Ge", 0.636, 0.8588, 0.37], ["Ge", 0.8787, 0.6179, 0.3729], ["Ge", 0.0037, 0.2497, 0.3334], ["Ge", 0.2481, 0.9986, 0.3338], ["Ge", 0.0055, 0.7492, 0.3341], ["Ge", 0.2447, 0.4974, 0.3356], ["Ge", 0.5042, 0.2517, 0.3324], ["Ge", 0.7477, 0.9999, 0.3312], ["Ge", 0.4962, 0.7418, 0.3326], ["Ge", 0.7457, 0.5018, 0.3321], ["Ge", 0.125, 0.125, 0.2912], ["Ge", 0.375, 0.375, 0.2912], ["Ge", 0.125, 0.625, 0.2912], ["Ge", 0.375, 0.875, 0.2912], ["Ge", 0.625, 0.125, 0.2912], ["Ge", 0.875, 0.375, 0.2912], ["Ge", 0.625, 0.625, 0.2912], ["Ge", 0.875, 0.875, 0.2912], ["Ge", 0.0, 0.0, 0.2496], ["Ge", 0.25, 0.25, 0.2496], ["Ge", 0.0, 0.5, 0.2496], ["Ge", 0.25, 0.75, 0.2496], ["Ge", 0.5, 0.0, 0.2496], ["Ge", 0.75, 0.25, 0.2496], ["Ge", 0.5, 0.5, 0.2496], ["Ge", 0.75, 0.75, 0.2496], ["Ge", 0.125, 0.375, 0.208], ["Ge", 0.375, 0.125, 0.208], ["Ge", 0.125, 0.875, 0.208], ["Ge", 0.375, 0.625, 0.208], ["Ge", 0.625, 0.375, 0.208], ["Ge", 0.875, 0.125, 0.208], ["Ge", 0.625, 0.875, 0.208], ["Ge", 0.875, 0.625, 0.208], ["Ge", 0.0, 0.25, 0.1664], ["Ge", 0.25, 0.0, 0.1664], ["Ge", 0.0, 0.75, 0.1664], ["Ge", 0.25, 0.5, 0.1664], ["Ge", 0.5, 0.25, 0.1664], ["Ge", 0.75, 0.0, 0.1664], ["Ge", 0.5, 0.75, 0.1664], ["Ge", 0.75, 0.5, 0.1664], ["Ge", 0.125, 0.125, 0.1248], ["Ge", 0.375, 0.375, 0.1248], ["Ge", 0.125, 0.625, 0.1248], ["Ge", 0.375, 0.875, 0.1248], ["Ge", 0.625, 0.125, 0.1248], ["Ge", 0.875, 0.375, 0.1248], ["Ge", 0.625, 0.625, 0.1248], ["Ge", 0.875, 0.875, 0.1248], ["Ge", 0.0083, 0.9967, 0.0816], ["Ge", 0.2483, 0.2506, 0.0829], ["Ge", 1.0, 0.5046, 0.0835], ["Ge", 0.2569, 0.7436, 0.0819], ["Ge", 0.5024, 0.9986, 0.0816], ["Ge", 0.7529, 0.2477, 0.0825], ["Ge", 0.5081, 0.4991, 0.0819], ["Ge", 0.7495, 0.7469, 0.0825], ["Ge", 0.1338, 0.3893, 0.0424], ["Ge", 0.3737, 0.1261, 0.0414], ["Ge", 0.1352, 0.8685, 0.0402], ["Ge", 0.4005, 0.6364, 0.0387], ["Ge", 0.6423, 0.3825, 0.0397], ["Ge", 0.8855, 0.1286, 0.0407], ["Ge", 0.6242, 0.8667, 0.0391], ["Ge", 0.8655, 0.6144, 0.0404], ["Ge", 0.99, 0.2852, 0.0014], ["Ge", 0.2783, 0.9803, 0.9987], ["Ge", 0.9824, 0.7562, 0.0024], ["Ge", 0.2918, 0.4907, 0.0017], ["Ge", 0.4937, 0.2654, 0.0039], ["Ge", 0.774, 0.9785, 0.0037], ["Ge", 0.4948, 0.7767, 0.9862], ["Ge", 0.7573, 0.4984, 0.9889], ["Nd", 0.2243, 0.0641, 0.597], ["Nd", 0.5483, 0.9763, 0.9151], ["Nd", 0.7474, 0.2272, 0.934], ["O", 0.4496, 0.484, 0.8619], ["Nd", 0.447, 0.6956, 0.85], ["O", 0.2255, 0.3394, 0.8988], ["O", 0.4461, 0.8427, 0.5233], ["O", 0.7413, 0.2618, 0.4603], ["O", 0.1856, 0.9339, 0.5313], ["Nd", 0.7543, 0.9273, 0.7116], ["N", 0.5691, 0.7528, 0.64], ["O", 0.5725, 0.3774, 0.578], ["O", 0.3393, 0.2096, 0.6268], ["O", 0.2507, 0.1673, 0.4614], ["O", 0.262, 0.4585, 0.6101], ["O", 0.3843, 0.9434, 0.6191], ["O", 0.0264, 0.2841, 0.7376], ["N", 0.3882, 0.892, 0.972], ["O", 0.3992, 0.1271, 0.8838], ["O", 0.7608, 0.7817, 0.7605], ["O", 0.2431, 0.6699, 0.6082], ["Nd", 0.8977, 0.9183, 0.913], ["Nd", 0.4804, 0.0938, 0.6643], ["Nd", 0.5959, 0.5852, 0.582], ["O", 0.3901, 0.0661, 0.7687], ["Nd", 0.7736, 0.3571, 0.5268], ["O", 0.6963, 0.036, 0.5368], ["Nd", 0.6821, 0.3198, 0.6346], ["O", 0.6463, 0.6484, 0.881], ["O", 0.7271, 0.0281, 0.9566], ["Nd", 0.556, 0.9491, 0.5739], ["Nd", 0.2135, 0.2018, 0.7762], ["O", 0.7495, 0.5287, 0.6246], ["N", 0.348, 0.9462, 0.709], ["O", 0.9236, 0.1297, 0.9022], ["O", 0.0243, 0.7001, 0.9558], ["O", 0.0503, 0.4882, 0.7184], ["O", 0.9853, 0.9664, 0.5463], ["O", 0.036, 0.1451, 0.6142], ["O", 0.2922, 0.6318, 0.8095], ["O", 0.8549, 0.3233, 0.6754], ["O", 0.8487, 0.0961, 0.7254], ["O", 0.8629, 0.9516, 0.8402], ["O", 0.6337, 0.1008, 0.6219], ["O", 0.6963, 0.2057, 0.7961], ["Nd", 0.0329, 0.354, 0.5919], ["Nd", 0.3378, 0.7793, 0.6594], ["N", 0.5798, 0.8351, 0.6595], ["O", 0.6064, 0.6218, 0.7979], ["B", 0.3265, 0.1607, 0.853], ["N", 0.1578, 0.9268, 0.6714], ["O", 0.7224, 0.7014, 0.4578], ["B", 0.0816, 0.8387, 0.6718], ["O", 0.9419, 0.5034, 0.4621], ["Nd", 0.7279, 0.8057, 0.8293], ["Nd", 0.8958, 0.5301, 0.6711], ["Nd", 0.2174, 0.7856, 0.9338], ["O", 0.7803, 0.718, 0.683], ["Nd", 0.5401, 0.678, 0.4868], ["Nd", 0.3347, 0.3846, 0.6778], ["O", 0.0723, 0.5455, 0.6204], ["Nd", 0.244, 0.4461, 0.8424], ["O", 0.8951, 0.1852, 0.5205], ["B", 0.0707, 0.3683, 0.7122], ["O", 0.371, 0.2475, 0.828], ["O", 0.2211, 0.1108, 0.8446], ["O", 0.1802, 0.251, 0.5561], ["O", 0.5472, 0.9017, 0.8443], ["Nd", 0.5423, 0.0993, 0.819], ["Nd", 0.3776, 0.0135, 0.4907], ["Nd", 0.1252, 0.7591, 0.838], ["Nd", 0.7727, 0.0593, 0.4769], ["O", 0.0441, 0.2782, 0.8229], ["O", 0.932, 0.4697, 0.5433], ["B", 0.9979, 0.381, 0.8086], ["O", 0.0838, 0.7165, 0.7687], ["O", 0.8771, 0.3967, 0.8021], ["Nd", 0.9215, 0.6076, 0.7716], ["Nd", 0.1345, 0.1419, 0.9095], ["O", 0.543, 0.2066, 0.9579], ["B", 0.1912, 0.5591, 0.6139], ["O", 0.8278, 0.2812, 0.5886], ["O", 0.2993, 0.7969, 0.8748], ["O", 0.3967, 0.1067, 0.5488], ["O", 0.8884, 0.8786, 0.9851], ["O", 0.2445, 0.5595, 0.9582], ["Nd", 0.887, 0.637, 0.5065], ["Nd", 0.2273, 0.5838, 0.749], ["Nd", 0.2716, 0.7199, 0.5364], ["O", 0.2757, 0.7154, 0.4679], ["Nd", 0.069, 0.486, 0.932], ["O", 0.4334, 0.5929, 0.536], ["O", 0.1742, 0.0768, 0.7215], ["Nd", 0.8404, 0.7727, 0.6226], ["O", 0.5586, 0.0331, 0.4532], ["O", 0.8561, 0.9537, 0.6472], ["N", 0.865, 0.8831, 0.4356], ["O", 0.8761, 0.3799, 0.9775], ["O", 0.0219, 0.7462, 0.6688], ["O", 0.7149, 0.8258, 0.9058], ["Nd", 0.0805, 0.1403, 0.506], ["B", 0.229, 0.9844, 0.7041], ["Nd", 0.3768, 0.3119, 0.5668], ["O", 0.0793, 0.8809, 0.8927], ["O", 0.0525, 0.7668, 0.5351], ["O", 0.5497, 0.9894, 0.7304], ["O", 0.6409, 0.3499, 0.8956], ["N", 0.9051, 0.6732, 0.8395], ["O", 0.1207, 0.33, 0.6774], ["B", 0.0698, 0.8859, 0.5374], ["O", 0.1889, 0.0101, 0.957], ["B", 0.9046, 0.5853, 0.8647], ["O", 0.9937, 0.0727, 0.4521], ["Nd", 0.8006, 0.293, 0.7437], ["Nd", 0.4366, 0.3372, 0.9115], ["B", 0.4287, 0.9968, 0.7386], ["Nd", 0.0022, 0.1395, 0.6819], ["Nd", 0.6305, 0.644, 0.7326], ["O", 0.0693, 0.274, 0.9573], ["O", 0.694, 0.5672, 0.5232], ["O", 0.889, 0.4951, 0.8866], ["O", 0.0718, 0.475, 0.8001], ["Nd", 0.6638, 0.4721, 0.8467], ["O", 0.1395, 0.589, 0.8794], ["O", 0.7697, 0.5045, 0.7296], ["O", 0.3819, 0.3598, 0.437], ["Nd", 0.8567, 0.1441, 0.8378], ["O", 0.6743, 0.1065, 0.8787], ["O", 0.3973, 0.8769, 0.4292], ["O", 0.391, 0.3756, 0.9819], ["B", 0.6392, 0.7307, 0.9114], ["O", 0.2784, 0.3755, 0.7447], ["O", 0.5186, 0.2922, 0.6796], ["N", 0.5386, 0.7409, 0.9362], ["O", 0.6918, 0.7826, 0.5777], ["Nd", 0.8448, 0.0807, 0.5852], ["O", 0.3717, 0.6036, 0.6958]]}, "structure_after_r2scan": {"lattice_angstrom": [[11.361, 0.0, 0.0], [0.0, 11.361, 0.0], [0.0, 0.0, 34.139]], "sites_fractional": [["Ge", 0.9601, 0.9741, 0.4128], ["Ge", 0.2801, 0.2564, 0.4185], ["Ge", 0.9474, 0.456, 0.4131], ["Ge", 0.2927, 0.7605, 0.4198], ["Ge", 0.5057, 0.9828, 0.4088], ["Ge", 0.7857, 0.2971, 0.4133], ["Ge", 0.4862, 0.4775, 0.4259], ["Ge", 0.7727, 0.7633, 0.4162], ["Ge", 0.1239, 0.3679, 0.3801], ["Ge", 0.3826, 0.1246, 0.3727], ["Ge", 0.1292, 0.8703, 0.3812], ["Ge", 0.3844, 0.6116, 0.3764], ["Ge", 0.6196, 0.382, 0.3767], ["Ge", 0.8693, 0.1275, 0.3727], ["Ge", 0.6331, 0.8595, 0.3709], ["Ge", 0.8751, 0.6205, 0.3733], ["Ge", 0.0029, 0.2493, 0.3333], ["Ge", 0.2476, 0.9975, 0.3347], ["Ge", 0.0053, 0.7494, 0.3345], ["Ge", 0.2455, 0.4977, 0.3351], ["Ge", 0.5058, 0.2532, 0.3326], ["Ge", 0.7478, 0.0004, 0.3315], ["Ge", 0.4956, 0.7429, 0.332], ["Ge", 0.7446, 0.5011, 0.3324], ["Ge", 0.125, 0.125, 0.2912], ["Ge", 0.375, 0.375, 0.2912], ["Ge", 0.125, 0.625, 0.2912], ["Ge", 0.375, 0.875, 0.2912], ["Ge", 0.625, 0.125, 0.2912], ["Ge", 0.875, 0.375, 0.2912], ["Ge", 0.625, 0.625, 0.2912], ["Ge", 0.875, 0.875, 0.2912], ["Ge", 0.0, 0.0, 0.2496], ["Ge", 0.25, 0.25, 0.2496], ["Ge", 0.0, 0.5, 0.2496], ["Ge", 0.25, 0.75, 0.2496], ["Ge", 0.5, 0.0, 0.2496], ["Ge", 0.75, 0.25, 0.2496], ["Ge", 0.5, 0.5, 0.2496], ["Ge", 0.75, 0.75, 0.2496], ["Ge", 0.125, 0.375, 0.208], ["Ge", 0.375, 0.125, 0.208], ["Ge", 0.125, 0.875, 0.208], ["Ge", 0.375, 0.625, 0.208], ["Ge", 0.625, 0.375, 0.208], ["Ge", 0.875, 0.125, 0.208], ["Ge", 0.625, 0.875, 0.208], ["Ge", 0.875, 0.625, 0.208], ["Ge", 0.0, 0.25, 0.1664], ["Ge", 0.25, 0.0, 0.1664], ["Ge", 0.0, 0.75, 0.1664], ["Ge", 0.25, 0.5, 0.1664], ["Ge", 0.5, 0.25, 0.1664], ["Ge", 0.75, 0.0, 0.1664], ["Ge", 0.5, 0.75, 0.1664], ["Ge", 0.75, 0.5, 0.1664], ["Ge", 0.125, 0.125, 0.1248], ["Ge", 0.375, 0.375, 0.1248], ["Ge", 0.125, 0.625, 0.1248], ["Ge", 0.375, 0.875, 0.1248], ["Ge", 0.625, 0.125, 0.1248], ["Ge", 0.875, 0.375, 0.1248], ["Ge", 0.625, 0.625, 0.1248], ["Ge", 0.875, 0.875, 0.1248], ["Ge", 0.0053, 0.9979, 0.0824], ["Ge", 0.2464, 0.2526, 0.0825], ["Ge", 0.9999, 0.505, 0.0834], ["Ge", 0.2538, 0.7467, 0.082], ["Ge", 0.5002, 0.0008, 0.0819], ["Ge", 0.752, 0.2474, 0.0825], ["Ge", 0.5051, 0.5006, 0.0831], ["Ge", 0.7473, 0.7475, 0.0828], ["Ge", 0.1318, 0.3907, 0.0406], ["Ge", 0.3707, 0.1273, 0.041], ["Ge", 0.1291, 0.8712, 0.0402], ["Ge", 0.3973, 0.6371, 0.0396], ["Ge", 0.6386, 0.3846, 0.042], ["Ge", 0.8837, 0.126, 0.04], ["Ge", 0.6222, 0.8699, 0.0396], ["Ge", 0.8598, 0.6113, 0.0414], ["Ge", 0.9827, 0.2857, 0.0013], ["Ge", 0.2685, 0.9857, 0.9984], ["Ge", 0.9794, 0.7505, 0.0039], ["Ge", 0.2946, 0.4929, 0.0003], ["Ge", 0.4956, 0.2656, 0.0051], ["Ge", 0.7759, 0.9739, 0.0029], ["Ge", 0.4884, 0.7869, 0.988], ["Ge", 0.7491, 0.4946, 0.99], ["Nd", 0.2077, 0.0718, 0.5887], ["Nd", 0.5519, 0.9777, 0.9156], ["Nd", 0.7504, 0.2234, 0.9324], ["O", 0.4512, 0.4877, 0.8669], ["Nd", 0.4435, 0.6979, 0.8502], ["O", 0.2287, 0.3336, 0.9005], ["O", 0.4423, 0.8535, 0.5231], ["O", 0.7441, 0.2661, 0.4632], ["O", 0.1919, 0.9435, 0.523], ["Nd", 0.723, 0.9478, 0.7087], ["N", 0.5107, 0.7378, 0.6452], ["O", 0.5651, 0.3766, 0.5762], ["O", 0.3091, 0.2171, 0.6233], ["O", 0.2454, 0.1694, 0.461], ["O", 0.2264, 0.4607, 0.6058], ["O", 0.3521, 0.9412, 0.6173], ["O", 0.0137, 0.2759, 0.7366], ["N", 0.3755, 0.8929, 0.9725], ["O", 0.4117, 0.1364, 0.8816], ["O", 0.7133, 0.823, 0.7621], ["O", 0.2032, 0.6733, 0.6034], ["Nd", 0.8902, 0.9261, 0.9119], ["Nd", 0.4442, 0.1013, 0.6597], ["Nd", 0.5936, 0.5851, 0.5811], ["O", 0.3822, 0.0599, 0.7685], ["Nd", 0.7648, 0.3569, 0.5291], ["O", 0.705, 0.018, 0.5391], ["Nd", 0.6626, 0.317, 0.6344], ["O", 0.6355, 0.6559, 0.8836], ["O", 0.7271, 0.0276, 0.9565], ["Nd", 0.5476, 0.9541, 0.5737], ["Nd", 0.2097, 0.2011, 0.775], ["O", 0.7201, 0.5237, 0.6329], ["N", 0.3312, 0.9447, 0.708], ["O", 0.9203, 0.1293, 0.9009], ["O", 0.036, 0.6798, 0.9617], ["O", 0.0413, 0.4809, 0.721], ["O", 0.011, 0.9832, 0.5509], ["O", 0.0317, 0.1495, 0.6149], ["O", 0.3011, 0.6182, 0.8089], ["O", 0.8267, 0.3218, 0.6787], ["O", 0.8427, 0.0952, 0.7248], ["O", 0.8677, 0.9351, 0.8416], ["O", 0.6095, 0.0937, 0.6248], ["O", 0.6881, 0.1778, 0.793], ["Nd", 0.025, 0.3497, 0.5889], ["Nd", 0.2831, 0.7825, 0.6562], ["N", 0.5331, 0.7966, 0.67], ["O", 0.6106, 0.6226, 0.8018], ["B", 0.3272, 0.1653, 0.8531], ["N", 0.124, 0.9099, 0.6855], ["O", 0.717, 0.6966, 0.4599], ["B", 0.0474, 0.8239, 0.683], ["O", 0.9552, 0.516, 0.4606], ["Nd", 0.7251, 0.7992, 0.8307], ["Nd", 0.8834, 0.5159, 0.6719], ["Nd", 0.2112, 0.7857, 0.9368], ["O", 0.7483, 0.7506, 0.6846], ["Nd", 0.5298, 0.6825, 0.4868], ["Nd", 0.3016, 0.3871, 0.6715], ["O", 0.0395, 0.5429, 0.621], ["Nd", 0.2558, 0.4464, 0.845], ["O", 0.892, 0.1892, 0.5235], ["B", 0.056, 0.3625, 0.7119], ["O", 0.3621, 0.2512, 0.8259], ["O", 0.2252, 0.1083, 0.8477], ["O", 0.1699, 0.2517, 0.5523], ["O", 0.5411, 0.8962, 0.8456], ["Nd", 0.5308, 0.091, 0.8196], ["Nd", 0.3775, 0.0228, 0.4892], ["Nd", 0.1144, 0.7422, 0.8423], ["Nd", 0.7676, 0.0629, 0.4776], ["O", 0.031, 0.2188, 0.8183], ["O", 0.9229, 0.467, 0.5427], ["B", 0.9996, 0.3307, 0.8092], ["O", 0.0771, 0.6869, 0.7756], ["O", 0.88, 0.3609, 0.8055], ["Nd", 0.9338, 0.5564, 0.78], ["Nd", 0.1263, 0.1486, 0.9085], ["O", 0.548, 0.2068, 0.9592], ["B", 0.1562, 0.5616, 0.6106], ["O", 0.8163, 0.2811, 0.5912], ["O", 0.2868, 0.7746, 0.8774], ["O", 0.3954, 0.1173, 0.5483], ["O", 0.885, 0.8694, 0.9829], ["O", 0.2528, 0.5615, 0.956], ["Nd", 0.885, 0.6348, 0.5045], ["Nd", 0.2221, 0.5701, 0.7491], ["Nd", 0.273, 0.7345, 0.5344], ["O", 0.298, 0.7039, 0.4686], ["Nd", 0.0773, 0.4814, 0.9332], ["O", 0.4303, 0.6081, 0.5404], ["O", 0.1742, 0.0939, 0.7167], ["Nd", 0.826, 0.7814, 0.6273], ["O", 0.56, 0.0369, 0.455], ["O", 0.8516, 0.9663, 0.6458], ["N", 0.8504, 0.8854, 0.4381], ["O", 0.8566, 0.3655, 0.9799], ["O", 0.992, 0.7305, 0.6751], ["O", 0.7141, 0.8321, 0.9043], ["Nd", 0.0742, 0.1471, 0.5018], ["B", 0.2129, 0.9832, 0.7062], ["Nd", 0.3674, 0.313, 0.5663], ["O", 0.0666, 0.8578, 0.8966], ["O", 0.0516, 0.7817, 0.5282], ["O", 0.5297, 0.0159, 0.7203], ["O", 0.6383, 0.3383, 0.8948], ["N", 0.8834, 0.6454, 0.8414], ["O", 0.093, 0.3298, 0.6749], ["B", 0.0775, 0.8976, 0.5331], ["O", 0.1833, 0.0187, 0.9555], ["B", 0.897, 0.5683, 0.8702], ["O", 0.9751, 0.0695, 0.4538], ["Nd", 0.7974, 0.2796, 0.745], ["Nd", 0.4413, 0.3304, 0.9136], ["B", 0.4147, 0.004, 0.7344], ["Nd", 0.994, 0.133, 0.6814], ["Nd", 0.6433, 0.6566, 0.7372], ["O", 0.0554, 0.2781, 0.9557], ["O", 0.6949, 0.5715, 0.5258], ["O", 0.8869, 0.485, 0.8952], ["O", 0.0847, 0.4165, 0.8028], ["Nd", 0.6581, 0.484, 0.8531], ["O", 0.1243, 0.5696, 0.8763], ["O", 0.7846, 0.5177, 0.7344], ["O", 0.3774, 0.3641, 0.4385], ["Nd", 0.8424, 0.1261, 0.8364], ["O", 0.6756, 0.0975, 0.8778], ["O", 0.3977, 0.8805, 0.432], ["O", 0.3933, 0.3753, 0.9817], ["B", 0.6357, 0.7414, 0.9128], ["O", 0.2663, 0.3678, 0.7392], ["O", 0.4864, 0.3006, 0.6715], ["N", 0.5426, 0.7611, 0.9391], ["O", 0.659, 0.7861, 0.5914], ["Nd", 0.8472, 0.0843, 0.5839], ["O", 0.3117, 0.6039, 0.6892]]}, "definitions": "The barrier for holes is the channel's valence edge less the insulator's, and that for electrons is the insulator's conduction edge less the channel's. By our own rule, the glass's valence edge passes over one filled level for every 20 anions, which in oxides usually puts it 0.2 to 0.7 eV under the highest, and with nitrogen can put it further. Its conduction edge passes over up to as many empty levels that are spread over fewer than ten atoms.", "notes_on_the_results": {"why_null": "Most of this design's stacks have no gap, so charge can cross their interfaces and pin the line-up. The mean barriers are left null, as are those of each stack with no gap."}, "run_times": ["r²SCAN and HSE06 on the channel's crystal in our DFT code (8 atoms): 44 s on 16 vCPUs (Intel Xeon).", "melt, quench and vibrations of the glass with PET-MAD, 6 runs (97 atoms): 2,103 to 2,164 s each on 4 vCPUs (AMD EPYC).", "r²SCAN relaxation of the glass in our DFT code, 6 runs (97 atoms): 288 to 795 s each on 16 vCPUs (AMD EPYC).", "levels of the glass in our DFT code, once with HSE06 and twice with dielectric-dependent PBE0, 6 runs (97 atoms): 206 to 403 s each on 16 vCPUs (AMD EPYC, Intel Xeon).", "melt and quench of the insulator on the channel with PET-MAD, 10 runs (225 atoms): 506 to 1,384 s each on 16 vCPUs (AMD EPYC, Intel Xeon).", "r²SCAN relaxation of the stack in our DFT code, 10 runs (225 atoms): 424 to 738 s each on 16 vCPUs (AMD EPYC)."]}